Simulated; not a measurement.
{"formula": "Ga2TeS4", "space_group": "I4/m", "property": "point defect", "of": {"defect": "As on S's site"}, "method": {"name": "HSE06 supercell at one k-point, with the atoms held where r²SCAN+rVV10 left them after a search in PBEsol, and corrected for its size", "program": "VASP 6.6.1, with our DFT code for the band gap and the permittivities, and pydefect 0.10.1 for the correction", "known_error": "Only two deep acceptors' levels were checked, which were 0.06 and 0.13 eV deeper than measured; it binds localised holes less deeply than our study in r²SCAN, by up to 2 eV in the widest gaps."}, "notes": ["Charges from +1 to −1 were calculated, in a supercell of 56 atoms whose images lie 11.9 Å apart. There, at one mean-value k-point, away from Γ, VASP relaxed nine defect structures with PBEsol, and then, with r²SCAN+rVV10, the best at each charge that the defect held. A relaxation stops, often at its first step in the second functional, once it is predicted to gain under 4 meV more in the first or 8 meV in the second, and that gain is counted. One that runs out of steps may have up to 50 meV left. The size correction (after Kumagai and Oba) uses a static permittivity of 8 to 21 by axis.", "VASP then ran HSE06 on four of the defect's structures and on the perfect cell, with the atoms held. Those are the states that were stable in r²SCAN or might become so, and the hybrid hasn't tested any other charge. The valence-band top is the perfect cell's highest level, moved by r²SCAN's step from its k-point to the true top, and the gap of 2.6 eV is HSE06's by our DFT code. These values leave out spin–orbit coupling, which hardly changes the ground state's gap.", "Only the nearest neighbours are listed, so longer bonds may be left out.", "The remaining notes are on the crystal's structure and ground state.", "The gap in r²SCAN+rVV10 is typically 20 to 30% too narrow, by our tests."], "caution": "Some of these results are doubtful; see the notes after them.", "values": {"host_band_gap_eV": 2.59, "stable_charges": [1, 0, -1], "transition_levels": [{"charges": "+1/0", "above_valence_band_eV": 0.22, "below_conduction_band_eV": 2.36}, {"charges": "0/-1", "above_valence_band_eV": 0.56, "below_conduction_band_eV": 2.02}]}, "structure": {"cell": {"a": 7.246, "c": 6.138}, "sites": [["Ga", "4d", 0, 0.5, 0.25], ["Te", "2a", 0, 0, 0], ["S", "8h", 0.1662, 0.333, 0]], "relaxed_in": "r²SCAN+rVV10", "starting_structure": "a calculated one from the Alexandria database"}, "ground_state": {"method": "r²SCAN+rVV10", "program": "our DFT code", "energy_above_hull_meV_per_atom": 8, "magnetic_order": "none"}, "notes_on_the_results": {"notes": ["As the Fermi level rises through the gap, the defect's charge goes from +1 to 0, then −1. (+1/0) lies 0.22 eV above the valence-band top and 2.36 eV below the conduction-band bottom. (0/−1) lies 0.56 eV above the valence-band top and 2.02 eV below the conduction-band bottom.", "Counting from the valence-band top, the study from r²SCAN+rVV10's energies, in the same gap, has (+1/0) unsettled at 0.17 eV; (0/−1) at 0.61 eV. That study's energy at a charge of 0 isn't plain r²SCAN's, whose self-interaction tends to spread a carrier. The trapped hole's energy is taken from its orbital, as calculated in the same structure without that carrier.", "At a charge of −1, it has 2 Ga at 2.40 Å and 1 Te at 2.61 Å, where S had 2 Ga at 2.30 Å and 1 Te at 2.70 Å, and lies 0.3 Å off the site. At a charge of 0, with one unpaired electron and 51% of the atoms' spin on one Te, it has 2 Ga at 2.44 Å and 1 Te at 2.60 Å, where S had 2 Ga at 2.30 Å and 1 Te at 2.70 Å, and lies 0.3 Å off the site. At a charge of +1, it has 2 Ga at 2.46 to 2.49 Å and 1 Te at 2.60 Å, where S had 2 Ga at 2.30 Å and 1 Te at 2.70 Å.", "With self-interaction taken out, the study in r²SCAN traps a hole 0.61 eV from the valence-band top, at a charge of 0. Methods can differ by half an eV or more on such a carrier, even on one structure.", "HSE06 often makes so wide a gap too narrow, by a few tenths of an eV or, in the widest, by over 2 eV, so levels may lie further from one edge or both than is given, and one just inside the true gap may be missed."]}, "run_times": {"this_property": ["Our DFT code, r²SCAN single point, 2 runs (7 atoms): 8 s (4×4×4 k-mesh) and 10 s (256 k-points) on 4 vCPUs (AMD EPYC).", "Our DFT code, r²SCAN single point with band energies, 4 runs (7 atoms, 4×4×4 k-mesh): from 7 s (bands at 36 k-points) to 12 s (bands at 79 k-points) on 4 vCPUs (AMD EPYC), summing to 35 s.", "Our DFT code, HSE06 single point with band energies (7 atoms, 4×4×4 k-mesh, bands at 4 k-points): 46 s on 16 vCPUs (AMD EPYC).", "Our DFT code, r²SCAN single point with band energies (7 atoms, 108 k-points, bands at 4 k-points): 7 s on 4 vCPUs (AMD EPYC).", "Our DFT code, r²SCAN DFPT Γ-point phonons, permittivity and Born charges with their ground state (7 atoms, 96 k-points, further k-points of its own for the field's response): 15 s on 16 vCPUs (AMD EPYC).", "pydefect, finite-size charge corrections, 39 runs: 2 to 5 s each on 4 vCPUs, summing to 2.1 min.", "Its runs, timed or not, include those on the perfect crystal, and the semilocal search for the defect's structures."]}}